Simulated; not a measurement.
{"formula": "ZrRh3", "space_group": "Pm-3m", "property": "relaxed structure and ground state", "method": {"name": "RPBE", "program": "dft", "in_general": "The crystal is relaxed with density functional theory in a plane-wave PAW code, using RPBE, a GGA functional, with spin. DFT starts from a learned potential's guess (PET-MAD or PET-OMat) where that lies near the starting structure, and from the starting structure too where the guess goes far. A few collinear magnetic orders are tried wherever a moment survives, and the relaxation keeps the starting symmetry unless such an order lowers it. All this is at 0 K, for perfectly ordered crystals, without zero-point energy, spin–orbit coupling, a Hubbard U or long-range dispersion forces."}, "structure": {"cell": {"a": 3.981}, "sites": [["Zr", "1a", 0, 0, 0], ["Rh", "3c", 0, 0.5, 0.5]], "relaxed_in": "RPBE", "starting_structure": "a measured one from the Crystallography Open Database", "before_relaxation": {"space_group": "Pm-3m", "cell": {"a": 3.92}, "sites": [["Zr", "1a", 0, 0, 0], ["Rh", "3c", 0, 0.5, 0.5]]}}, "values": {"volume_Å3_per_atom": 15.77, "density_g_per_cm3": 10.53, "formation_energy_eV_per_atom": -0.684, "band_gap_eV": 0.0, "magnetic_order": "none"}, "measured": ["Measured at an unlisted temperature: a = 3.920 Å (Institute of Physics Conference Series 37, 85, 1978; COD 1539035). The relaxed volume is 4.7% larger."], "notes_on_the_results": {"notes": ["Relaxed ZrRh₃: space group Pm-3m, 4 atoms in the primitive cell, 15.77 Å³ per atom, 10.53 g/cm³", "Neighbours: Zr has 12 Rh at 2.81 Å [cuboctahedron]. Rh has 4 Zr at 2.81 Å and 8 Rh at 2.81 Å [cuboctahedron]. The shortest Zr–Zr distance is 3.98 Å.", "Formation energy: −0.684 eV per atom, from hcp Zr (space group P6_3/mmc) and fcc Rh (space group Fm-3m).", "Magnetism: no moments. No lower state came from starting with parallel or opposed spins.", "Band gap (RPBE): none, so it is a metal. The density of states at the Fermi level, averaged over about 0.1 eV, is 0.95 per eV per atom."]}, "run_times": {"this_calculation": ["RPBE single point, 11 runs: from 1 s (4 atoms, 500 k-points, light settings) to 17 s (8 atoms, 432 k-points, spin-polarised, light settings) on 4 vCPUs (AMD EPYC), summing to 52 s.", "RPBE relaxation, 2 runs (4 atoms): 5 s (686 k-points, 5 steps) and 12 s (3,456 k-points, 4 steps) on 4 vCPUs (AMD EPYC).", "RPBE single point with band energies (4 atoms, 686 k-points, bands at 140 k-points): 3 s on 4 vCPUs (AMD EPYC).", "Together these used 4.8 vCPU-minutes."]}}